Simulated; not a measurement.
{"what": "The passage of one Hf atom through monolayer 1T-PtSe₂ with two Se vacancies, one in each face and as close as they can be.", "series": ["Metals through monolayer 1T-PtSe₂ with two Se vacancies, one in each face and as close as they can be (the metal changes)", "Hf through openings in monolayer 1T-PtSe₂ (the opening changes)", "Hf through sheets with two chalcogen vacancies, one in each face and as close as they can be (the sheet changes)"], "method": "Plane-wave PAW DFT in our DFT code, with a smooth cutoff about 570 eV, Gaussian smearing of 0.01 eV, a dipole correction and a search for lower electronic states at each minimum and top. Structures, and every value that names no other method, are from r²SCAN+rVV10 on Γ alone, at its own lattice constant. The values of HSE06+rVV10, rev-vdW-DF2, RPBE are single points at those structures, and not their own minima or saddles. HSE06's rVV10 has our DFT code's own fitted damping. RPBE has no dispersion. Each value under energies includes the change that r²SCAN+rVV10 gave on a Γ-centred 3×3 k-mesh. The periodic cell is neutral, with one guest, and the sheet free-standing, with no substrate, metal film or field. Energies are static, with no zero-point or thermal terms, and with collinear spin and no spin–orbit coupling.", "search": "The learned potential PET-MAD-S 1.6 proposed the structures: it dropped the atom on up to ten spots of each face (or of one, where they're alike) and put it at 16 random places in the sheet, all within 3.4 Å of the defect's middle, and relaxed 14 ways through, of which 2 had their minima relaxed in DFT. The minima and tops given here were then relaxed in r²SCAN+rVV10, with every atom free and the cell fixed, the tops by a climbing elastic band. The atom was also dropped into the widest channel in r²SCAN+rVV10 itself. The path is the lowest over all those hops, which may be joined through copies by symmetry. Hops that looked far lower than the highest weren't climbed. No search was made for a path on which one of the sheet's atoms goes on in the guest's place, so a lower route may exist. As the faces are alike, r²SCAN+rVV10 also climbed a band, with no proposal, from one or more of the stops on the paths found until then to the same stop turned over, so that the way out could be a copy of the way in.", "lab_check": "The barriers are unchecked, as we found no measured one for a metal's passage through a known opening. Against related measurements, mostly on supported sheets or bulk crystals, r²SCAN+rVV10 missed two of our marks. Taking a top under the free atom's energy plus 0.3 eV as passable, it gave 4 of 5 reported outcomes (3 of them inferred with DFT's help), but not the only one that was blocked, Au at bilayer silica. For K on graphene it gave a binding 46% (0.46 eV) stronger, and a height just over 7% lower, than those on graphite, against marks of 25% and 7%. It met our marks on 6 bond lengths in graphene's holes (1.2% off on average; 4 are EXAFS fits of N-doped carbon powders) and on adatoms' sites and magnetism (5 of 6 right, but not Co's site).", "known_errors": "The search can miss a lower path or minimum. A second one, with other random starts and twice the effort, moved 5 of 58 random cases' barriers by over 0.1 eV: one down by 0.4 eV (53%), and four up by 8 to 14%. Another learned potential led DFT to a barrier over 0.1 eV lower in 2 of 27 (by 4 to 5%), and to such a deeper minimum in 1 of 28 (by 7% of its binding). Cells about twice as large moved 10 barriers by 0.05 eV on average (1.5% of their mean, but 45% of the smallest), and their binding energies by up to 7%, though the cases that depend most on the k-mesh weren't among them. In 4 cases VASP, on the same structures, differed by up to 0.02 eV in the barrier (at most 8%) and up to 0.13 eV in the binding energy (29% of that one).", "definitions": "A minimum counts if the guest has pulled none of the sheet's atoms from its place and lies within 4.2 Å of the defect's axis, or else only where no other was found. A landing is the lowest such one that an atom dropped from that side relaxed into, which can lie within the sheet, or at which the proposed paths stopped at over 1.8 Å from the middle on that side, if the way from there has the same top. A barrier is the path's top over that landing, so it leaves out the energy to get away again afterwards. The binding energy is the free atom's and the empty sheet's, less that of the deepest minimum that counts, which needn't lie on the path. A height is over the sheet's middle plane, as that lies about the atom. The solid metal is hcp Hf.", "doubts": ["Some of these results are doubtful; see the notes after them."], "empty_sheet": {"cell": "Pt16Se30", "unstrained_lattice_constant_A": 3.684, "faces_are_alike": true, "widest_straight_channel_radius_to_the_nuclei_A": 2.01, "cell_moment_muB": {"r²SCAN+rVV10": 0.0, "HSE06+rVV10": 0.0, "rev-vdW-DF2": 0.0, "RPBE": 0.0}, "highest_filled_and_lowest_empty_level_from_the_upper_vacuum_eV": {"r²SCAN+rVV10": [-5.62, -4.86], "HSE06+rVV10": [-5.77, -4.76]}, "about": "This is the lowest form that was found from starts near the plain cut. One whose atoms have hopped to other sites could be lower.", "largest_move_as_the_opening_relaxed_A": 0.13}, "free_atom_moment_muB": {"r²SCAN+rVV10": 2.0, "HSE06+rVV10": 2.0, "rev-vdW-DF2": 2.0, "RPBE": 2.0}, "outcome": "A trap lies on the path, out of which the atom has to climb about 1.7 eV in r²SCAN+rVV10, more than the barrier from above. A negative barrier means that those single points put the top's structure under the landing's, so that they show no barrier at that structure. In its deepest minimum the guest has taken the site of one Pt, which it has pushed 2.1 Å away. That minimum still counts, as that atom keeps at least half of its bonds.", "energies": {"barrier_from_above_eV": {"r²SCAN+rVV10": 0.03, "HSE06+rVV10": 0.06, "rev-vdW-DF2": -0.07, "RPBE": -0.06}, "binding_energy_eV": {"r²SCAN+rVV10": 8.53, "HSE06+rVV10": 8.52, "rev-vdW-DF2": 8.12, "RPBE": 7.44}, "top_over_the_free_atom_eV": {"r²SCAN+rVV10": -8.45, "HSE06+rVV10": -8.45, "rev-vdW-DF2": -7.99, "RPBE": -7.14}, "top_over_the_deepest_minimum_eV": {"r²SCAN+rVV10": 0.08, "HSE06+rVV10": 0.07, "rev-vdW-DF2": 0.13, "RPBE": 0.3}, "deepest_minimum_over_the_solid_metal_eV": {"r²SCAN+rVV10": -1.85}, "top_over_the_solid_metal_eV": {"r²SCAN+rVV10": -1.77}}, "agreement": {"barrier_from_above": "The 4 functionals span 0.13 eV, and differ in sign.", "binding_energy": "The 4 functionals span 1.09 eV (13% of r²SCAN+rVV10's value), and agree on the sign.", "top_over_the_free_atom": "The 4 functionals span 1.31 eV (16% of r²SCAN+rVV10's value), and agree on the sign."}, "landing_from_above": {"height_A": 0.64, "nearest_neighbours_A": {"Pt": [2.43, 2.66, 2.99], "Se": [2.54, 2.66]}, "guest_hirshfeld_moment_muB": 0.08, "guest_bader_charge_e": 1.95, "sheet_bonds_opened": ["Pt–Se from 2.51 to 4.23 Å", "Pt–Se from 2.47 to 3.54 Å"], "sheet_bonds_made": ["Pt–Pt from 3.58 to 2.67 Å"], "largest_move_of_a_sheet_atom_A": 1.51, "cell_moment_muB": {"r²SCAN+rVV10": 2.0, "HSE06+rVV10": 2.0, "rev-vdW-DF2": 0.0, "RPBE": 0.0}, "about_the_moments": "On the finer k-mesh r²SCAN+rVV10 gives the cell 0.0 μB, so these moments, and the splitting of any levels, come partly from the coarser one.", "highest_filled_and_lowest_empty_level_from_the_upper_vacuum_eV": {"r²SCAN+rVV10": [-5.29, -4.89], "HSE06+rVV10": [-5.59, -4.82]}}, "deepest_minimum": {"height_A": 0.23, "nearest_neighbours_A": {"Pt": [2.4, 2.94, 3.07], "Se": [2.66, 2.69, 2.96]}, "guest_hirshfeld_moment_muB": 0.0, "guest_bader_charge_e": 1.96, "sheet_bonds_opened": ["Pt–Se from 2.51 to 3.58 Å", "Pt–Se from 2.47 to 4.01 Å"], "largest_move_of_a_sheet_atom_A": 2.05, "cell_moment_muB": {"r²SCAN+rVV10": 0.0, "HSE06+rVV10": 0.0, "rev-vdW-DF2": 0.0, "RPBE": 0.0}, "highest_filled_and_lowest_empty_level_from_the_upper_vacuum_eV": {"r²SCAN+rVV10": [-5.62, -4.88], "HSE06+rVV10": [-5.82, -4.81]}}, "top_of_the_path": {"height_A": 0.74, "nearest_neighbours_A": {"Pt": [2.43, 2.73, 3.06], "Se": [2.54, 2.66, 3.0]}, "guest_hirshfeld_moment_muB": 0.04, "guest_bader_charge_e": 1.95, "sheet_bonds_opened": ["Pt–Se from 2.51 to 4.41 Å", "Pt–Se from 2.47 to 3.38 Å"], "sheet_bonds_made": ["Pt–Pt from 3.42 to 2.82 Å", "Pt–Pt from 3.58 to 2.67 Å"], "largest_move_of_a_sheet_atom_A": 1.59, "cell_moment_muB": {"r²SCAN+rVV10": 0.0, "HSE06+rVV10": 0.0, "rev-vdW-DF2": 0.0, "RPBE": 0.0}, "highest_filled_and_lowest_empty_level_from_the_upper_vacuum_eV": {"r²SCAN+rVV10": [-5.23, -4.96], "HSE06+rVV10": [-5.49, -4.82]}, "energy_of_bending_the_sheet_alone_eV": 3.28}, "lower_minimum_with_an_atom_of_the_sheet_out_of_its_place": {"under_the_deepest_that_counts_eV": 1.53, "height_A": -0.02, "from_the_axis_A": 2.16, "nearest_neighbours_A": {"Pt": [2.53], "Se": [2.53, 2.64, 2.65, 2.66]}, "sheet_bonds_opened": ["Pt–Se from 2.51 to 3.83 Å", "Pt–Se from 2.51 to 5.13 Å", "Pt–Se from 2.47 to 3.52 Å", "Pt–Se from 2.47 to 3.60 Å"], "sheet_bonds_made": ["Pt–Pt from 3.42 to 2.57 Å", "Pt–Pt from 3.58 to 2.57 Å"]}, "path": {"about": "From above to below, in r²SCAN+rVV10, without the finer mesh. Energies count from the landing from above, and the images' include the smearing's entropy.", "steps": [{"minimum_eV": 0.0, "height_A": 0.64, "nearest_neighbours_A": {"Pt": [2.43, 2.66, 2.99], "Se": [2.54, 2.66]}}, {"hop": "climbed", "top_eV": 0.02, "images_height_A": [0.64, 0.74, 0.44, 0.2, 0.02], "images_eV": [0.0, 0.02, -1.03, -1.52, -1.66], "images_cell_moment_muB": [2.0, 0.0, 0.0, 0.0, 0.0]}, {"minimum_eV": -1.66, "height_A": 0.02, "nearest_neighbours_A": {"Pt": [2.53], "Se": [2.53, 2.64, 2.65, 2.66]}}, {"hop": "climbed", "top_eV": -0.71, "images_height_A": [0.02, 0.04, -0.08, -0.26, -0.28, -0.26, -0.25, -0.19, -0.02], "images_eV": [-1.66, -1.44, -0.71, -1.01, -1.07, -0.98, -1.01, -1.46, -1.66], "images_cell_moment_muB": [0, 0, 0, 0, 0, 0, 0, 0, 0], "its_dips_relaxed": [{"minimum_eV": -1.66, "height_A": -0.02, "nearest_neighbours_A": {"Pt": [2.53], "Se": [2.53, 2.64, 2.65, 2.66]}}]}, {"minimum_eV": -1.66, "height_A": -0.02, "nearest_neighbours_A": {"Pt": [2.53], "Se": [2.53, 2.64, 2.65, 2.66]}}, {"hop": "a copy of another by symmetry", "top_eV": 0.02, "images_height_A": [-0.02, -0.2, -0.44, -0.74, -0.64], "images_eV": [-1.66, -1.52, -1.03, 0.02, 0.0], "images_cell_moment_muB": [0.0, 0.0, 0.0, 0.0, 2.0]}, {"minimum_eV": 0.0, "height_A": -0.64, "nearest_neighbours_A": {"Pt": [2.43, 2.66, 2.99], "Se": [2.54, 2.66]}}], "crosses_this_far_from_the_axis_A": 2.2, "higher_paths_tops_eV": [1.04, 1.04]}, "structures": {"about": "Cartesian positions in Å, from r²SCAN+rVV10, of the guest and of 24 of the sheet's atoms about its way.", "cell": [[14.737, 0.0, 0.0], [-7.368, 12.763, 0.0], [0.0, 0.0, 17.0]], "empty": ["Pt -0.85 1.48 0.00", "Pt -2.74 4.75 0.00", "Se -0.89 3.64 1.27", "Se -2.71 2.59 -1.27", "Pt 0.85 -1.48 0.00", "Se 2.71 -2.59 1.27", "Se 0.89 -3.64 -1.27", "Pt 2.72 1.57 -0.09", "Se 4.52 0.53 1.29", "Se 2.66 -0.51 -1.37", "Pt 0.90 4.73 -0.05", "Se 2.72 3.66 1.29", "Se 0.89 2.56 -1.37", "Se -0.93 5.83 -1.37", "Pt 4.55 -1.58 -0.05", "Se 4.64 2.68 -1.32", "Pt -4.55 1.58 0.05", "Se -2.66 0.51 1.37", "Se -4.52 -0.53 -1.29", "Se -4.58 3.72 1.37", "Pt -0.90 -4.73 0.05", "Pt -2.72 -1.57 0.09", "Se -0.89 -2.56 1.37", "Se -2.72 -3.66 -1.29"], "landing_from_above": ["Hf 0.19 1.57 0.49", "Pt -1.45 0.42 -0.90", "Pt -2.69 4.71 0.05", "Se -0.79 3.80 1.55", "Se -2.78 2.57 -1.42", "Pt 0.71 -1.34 0.05", "Se 2.62 -2.56 1.23", "Se 0.90 -3.77 -1.37", "Pt 2.79 1.67 -0.05", "Se 4.53 0.57 1.29", "Se 2.59 -0.44 -1.31", "Pt 0.98 4.81 0.03", "Se 2.83 3.75 1.35", "Se 1.09 2.80 -1.53", "Se -0.89 5.83 -1.29", "Pt 4.51 -1.55 -0.04", "Se 4.87 2.82 -1.44", "Pt -4.57 1.58 0.07", "Se -2.68 0.54 1.39", "Se -4.57 -0.55 -1.25", "Se -4.56 3.70 1.37", "Pt -0.89 -4.73 0.05", "Pt -2.79 -1.63 0.17", "Se -0.90 -2.59 1.41", "Se -2.73 -3.65 -1.25"], "deepest_minimum": ["Hf -0.37 1.22 0.19", "Pt -1.00 2.14 -1.94", "Pt -2.78 4.73 -0.03", "Se -0.86 3.62 1.31", "Se -3.24 2.82 -1.66", "Pt 0.89 -1.44 0.13", "Se 2.81 -2.64 1.43", "Se 0.88 -3.66 -1.17", "Pt 2.68 1.48 -0.03", "Se 4.48 0.48 1.37", "Se 2.69 -0.60 -1.31", "Pt 0.94 4.71 -0.07", "Se 2.70 3.61 1.33", "Se 1.32 2.74 -1.72", "Se -0.92 5.80 -1.35", "Pt 4.58 -1.62 0.02", "Se 4.67 2.65 -1.24", "Pt -4.61 1.58 0.02", "Se -2.66 0.57 1.36", "Se -4.52 -0.56 -1.27", "Se -4.59 3.70 1.36", "Pt -0.90 -4.74 0.16", "Pt -2.69 -1.59 0.14", "Se -0.87 -2.54 1.46", "Se -2.71 -3.67 -1.19"], "top_of_the_path": ["Hf 0.07 1.57 0.58", "Pt -1.28 0.31 -0.99", "Pt -2.70 4.72 0.05", "Se -0.83 3.86 1.59", "Se -2.77 2.55 -1.38", "Pt 0.76 -1.36 0.00", "Se 2.64 -2.57 1.22", "Se 0.89 -3.75 -1.37", "Pt 2.73 1.64 -0.02", "Se 4.52 0.56 1.30", "Se 2.62 -0.44 -1.33", "Pt 0.96 4.81 0.05", "Se 2.79 3.73 1.37", "Se 1.01 2.74 -1.47", "Se -0.90 5.83 -1.29", "Pt 4.52 -1.55 -0.05", "Se 4.81 2.78 -1.39", "Pt -4.56 1.59 0.08", "Se -2.63 0.57 1.38", "Se -4.56 -0.53 -1.25", "Se -4.56 3.72 1.38", "Pt -0.89 -4.73 0.04", "Pt -2.77 -1.59 0.15", "Se -0.88 -2.57 1.37", "Se -2.73 -3.64 -1.26"]}, "notes_on_the_results": {"doubts": ["Another drop stopped at 1.27 Å, 0.13 eV higher in r²SCAN+rVV10 on Γ, and from there the atom first climbs 0.43 eV."]}, "run_times": ["relaxation with r²SCAN+rVV10 in our DFT code (3 atoms): 9 s on 8 vCPUs (AMD EPYC).", "starting structures, relaxed by the learned potential PET-MAD-S 1.6 (46 atoms): 24 s on 4 vCPUs (AMD EPYC).", "r²SCAN+rVV10 relaxations in our DFT code, with searches for lower electronic states, 29 runs (46 to 47 atoms): 107 to 1,024 s each on 16 vCPUs (AMD EPYC, Intel Xeon).", "a search for resting places and paths, by the learned potential PET-MAD-S 1.6 (47 atoms): 817 s on 8 vCPUs (AMD EPYC).", "r²SCAN+rVV10 climbing elastic band in our DFT code, with a search for lower electronic states at its top, 9 runs (47 atoms): 637 to 3,433 s each on 16 vCPUs (AMD EPYC, Intel Xeon).", "single points in our DFT code, with searches for lower electronic states, by r²SCAN+rVV10, rev-vdW-DF2, RPBE, 5 runs (1 to 47 atoms): 104 to 2,704 s each on 16 vCPUs (AMD EPYC, Intel Xeon).", "HSE06+rVV10 single point in our DFT code, started from r²SCAN+rVV10's, with searches for lower electronic states, 3 runs (47 atoms): 42 to 101 s each on one H100.", "single points in our DFT code, with searches for lower electronic states, by r²SCAN+rVV10 (46 atoms): 368 s on 16 vCPUs (AMD EPYC).", "HSE06+rVV10 single point in our DFT code, started from r²SCAN+rVV10's, with searches for lower electronic states, 2 runs (1 to 46 atoms): 15 to 36 s each on one H200.", "r²SCAN+rVV10 relaxation of the solid metal in our DFT code (2 atoms): 32 s on 8 vCPUs (AMD EPYC)."]}